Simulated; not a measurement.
{"kind": "a ferroelectric domain wall in a random alloy", "material": "Al₀.₆₆₇Sc₀.₃₃₃N", "phase": "wurtzite (P6₃mc), whose non-polar parent has flat hexagonal layers. That phase is assumed, and needn't be the stable one, nor switch in practice", "condition": "on its own relaxed lattice", "wall": "180° wall on (10-10), the zigzag inversion boundary IDB*", "method": "Plane-wave PAW DFT at 0 K, with no applied field and no zero-point energy, in the DFT code, whose builds are named with the runs below. The main method is r²SCAN+rVV10, on whose forces the structures were relaxed. The periodic cell has 216 sites and two walls, and is 25 Å long. It holds one random arrangement (number 2), with the guests spread evenly over the planes, and its lattice is the single domain's, relaxed in the host's shape. The wall's energy is the mean of four walls, from two cells in which the domains have changed places, so that the alloy's local preference for either domain cancels. One wall was then put at four places, 2.8 Å apart, which climbing elastic bands join, with the wall held flat, so that all the rows of atoms in one plane reverse together. A wall that moves row by row meets lower barriers. The learned potential PET-MAD proposed starts and steps. It relaxed 6 shaken copies of each single domain, 11 of each place of the wall and several starting paths for each band, and DFT tried the lowest. A copy of a single domain in which a row had reversed wasn't counted, though in a rich alloy one can be lower. The values in r²SCAN, PBEsol, LDA and HSE06 are single points on the main method's structures, stretched as each one's lattice of the pure host is, which tend to agree better than separate relaxations would. In a rich alloy the pure host's stretch leaves the other methods under stress. The DFT code's energies are on a shifted 2×2×1 k-mesh, at a cutoff of 540 eV (510 in HSE06). Its search for lower electronic states was on for each of those points, which were closed shells, without spin.", "numerical_checks": "One arrangement in a small cell is only a sample. Along one series of AlScN the wall's energy strayed from a smooth trend by up to about 20%. Barriers hold only for the cell that is named, since in AlN eight lone defects' effects on one changed by 100% of their mean size, on average, in a cell of twice the area.", "series": ["The 180° wall on (10-10), the zigzag inversion boundary IDB*, in AlN alloyed with Sc, in arrangement 2, changing the share of its Al that is replaced", "The 180° wall on (10-10), the zigzag inversion boundary IDB*, in AlN with about 33% of its Al replaced, in arrangement 2, changing the guests"], "lab_check": "No measured barrier or binding energy was found, nor any directly measured wall energy, so those are unchecked. The main method met five of six marks on walls' structure and gap, which were set beforehand. At GaN's (10-10) wall one domain's Ga layers lie 7.5 pm along c from the other's N layers, against a measured 8 ± 1 (7% less), and the wall expands by 4.7 pm, against 0 ± 4, which is the miss (1.7% of the planes' spacing; Labat et al., doi:10.1021/acsnano.5b03857). That plane is lower than (11-20), as is seen. The gap there is unchanged within 0.4%, where luminescence suggests a fall of 0.55% (arXiv:1607.04036). That met its mark only barely, so small changes of a gap shouldn't be trusted. In GaN with 31% Sc, the steps between facing columns are 2% larger for the metals, and 15% smaller for N, than those imaged in a film that its authors modelled at that share (arXiv:2312.08645).", "wall_energy_mJ_per_m2": {"r²SCAN+rVV10": 136, "r²SCAN": 129, "PBEsol": 131, "LDA": 138, "HSE06": 128}, "mean_barrier_of_the_three_steps_in_both_directions_mJ_per_m2": {"r²SCAN+rVV10": 349, "r²SCAN": 350, "PBEsol": 308, "LDA": 323, "HSE06": 342}, "agreement": "The methods agree on the sign of the wall's energy, and span 7% of the largest value. The methods agree on the sign of the mean barrier to one step of the wall, and span 12% of the largest value.", "frame": "The wall lies in the xy plane, with the domain A above it and B below, and a step moves it upwards, so that B grows. From the non-polar parent, A's cations are shifted against its anions towards +x, and B's towards −x, and at a 90° wall both towards +z as well. A row is a line of atoms along x.", "steps": [{"band": 1, "cations_in_the_rows_that_reverse": {"Sc": 4, "Al": 8}, "barrier_upwards_and_downwards_eV": {"r²SCAN+rVV10": [1.92, 2.13], "r²SCAN": [1.933, 2.142], "PBEsol": [1.711, 1.883], "LDA": [1.758, 1.935], "HSE06": [1.892, 2.091]}}, {"band": 2, "cations_in_the_rows_that_reverse": {"Al": 8, "Sc": 4}, "barrier_upwards_and_downwards_eV": {"r²SCAN+rVV10": [2.17, 2.237], "r²SCAN": [2.182, 2.245], "PBEsol": [1.916, 1.986], "LDA": [1.979, 2.05], "HSE06": [2.13, 2.208]}}, {"band": 3, "cations_in_the_rows_that_reverse": {"Sc": 4, "Al": 8}, "barrier_upwards_and_downwards_eV": {"r²SCAN+rVV10": [2.262, 2.02], "r²SCAN": [2.261, 2.028], "PBEsol": [2.02, 1.77], "LDA": [2.1, 1.838], "HSE06": [2.211, 1.966]}}], "in_r²SCAN+rVV10": {"lattice_Å": {"a": 3.268, "c": 4.972}, "shift_between_the_domains_as_a_share_of_the_pure_host's": 0.871, "wall's_area_in_the_cell_Å2": 97.5, "pure_host's_wall_energy_mJ_per_m2": 257, "bonds_and_charges": {"about": "An ion's neighbours are the counter-ions within 1.27 times the mean of its three shortest bonds.", "in_a_single_domain": {"Al": {"ions_by_number_of_neighbours": {"4": 72}, "shortest_mean_longest_bond_Å": [1.845, 1.908, 2.016], "least_and_most_Bader_charge": [2.48, 2.5]}, "N": {"least_and_most_Bader_charge": [-2.5, -1.81]}, "Sc": {"ions_by_number_of_neighbours": {"4": 35, "5": 1}, "shortest_mean_longest_bond_Å": [2.009, 2.082, 2.581], "least_and_most_Bader_charge": [1.86, 1.91]}}, "within_2.9_Å_of_the_walls": {"Al": {"ions_by_number_of_neighbours": {"4": 32}, "shortest_mean_longest_bond_Å": [1.827, 1.906, 2.029], "least_and_most_Bader_charge": [2.48, 2.5]}, "N": {"least_and_most_Bader_charge": [-2.49, -1.97]}, "Sc": {"ions_by_number_of_neighbours": {"4": 12, "5": 4}, "shortest_mean_longest_bond_Å": [1.995, 2.115, 2.627], "least_and_most_Bader_charge": [1.86, 1.91]}}}}, "gap_on_the_k-mesh,_which_misses_Γ,_in_a_single_domain_and_with_the_walls_eV": {"r²SCAN+rVV10": [3.93, 3.77], "HSE06": [4.85, 4.69]}, "structure_in_r²SCAN+rVV10": {"about": "The atoms within 2.9 Å of the plane where the domains were joined, in Å.", "cell": [[9.943, 0.0, 0.0], [0.0, 9.805, 0.0], [-0.016, 1.717, 25.526]], "atoms": ["Sc -0.181 6.473 -1.952", "N 2.683 6.402 -2.017", "Al -0.314 0.016 -1.950", "N 2.790 0.212 -1.820", "Al -0.321 3.299 -1.865", "N 2.787 3.247 -1.796", "Al 4.620 6.509 -2.001", "N 7.679 6.400 -2.030", "Al 4.681 0.053 -1.822", "N 7.750 0.006 -2.069", "Al 4.678 3.268 -1.902", "N 7.768 3.410 -1.809", "Sc 2.375 8.196 -0.972", "N 0.123 8.268 -0.964", "Al 2.129 1.727 -0.954", "N 0.132 1.643 -1.040", "Al 2.265 4.840 -0.995", "N 0.367 4.769 -0.937", "Sc 7.227 8.143 -1.050", "N 4.978 8.125 -0.952", "Sc 7.356 1.655 -0.902", "N 5.240 1.679 -0.959", "Al 7.072 4.923 -1.034", "N 5.160 4.929 -1.151", "Al 0.246 8.212 0.923", "N 2.127 8.225 1.014", "Al 0.218 1.716 0.891", "N 2.110 1.849 0.919", "Al 0.392 4.884 0.926", "N 2.420 4.854 0.921", "Al 5.273 8.234 0.963", "N 7.199 8.313 0.993", "Al 5.316 1.670 0.984", "N 7.212 1.683 1.204", "Sc 5.046 4.945 0.922", "N 7.164 4.874 0.855", "Sc 2.705 9.939 1.857", "N -0.261 9.863 1.724", "Al 2.806 3.277 1.900", "N -0.315 3.336 1.716", "Sc 2.676 6.591 2.023", "N -0.076 6.510 1.895", "Al 7.764 9.843 1.919", "N 4.736 9.852 1.696", "Al 7.734 3.370 1.848", "N 4.685 3.171 1.945", "Sc 7.678 6.543 1.955", "N 4.817 6.735 2.046"]}, "run_times": ["r²SCAN+rVV10 relaxation of the unit cell, with starts or steps proposed by the learned potential PET-MAD, and its Berry phases (4 atoms): 26 s on 8 vCPUs (AMD EPYC).", "r²SCAN+rVV10 relaxations and elastic bands of a clean wall in the DFT code, with starts or steps proposed by the learned potential PET-MAD (36 atoms): 259 s on 8 vCPUs (AMD EPYC).", "r²SCAN+rVV10 single points, with a search for lower electronic states (36 atoms): 39 s on 8 vCPUs (AMD EPYC).", "r²SCAN+rVV10 relaxations of the alloy's two single domains, in the DFT code, with starts or steps proposed by the learned potential PET-MAD (216 atoms): 280 s on 16 vCPUs (AMD EPYC).", "r²SCAN+rVV10 relaxations of the alloy with the wall at one place, in the DFT code, with starts or steps proposed by the learned potential PET-MAD, 5 runs (216 atoms): 169 to 332 s each on 16 vCPUs (AMD EPYC).", "r²SCAN+rVV10 elastic bands of one step of the wall, in the DFT code, with starts or steps proposed by the learned potential PET-MAD, 3 runs (216 atoms): 927 to 1,604 s each on 16 vCPUs (AMD EPYC).", "r²SCAN+rVV10 single points, with a search for lower electronic states (216 atoms): 1,028 s on 16 vCPUs (AMD EPYC).", "r²SCAN relaxation of the unit cell, with starts or steps proposed by the learned potential PET-MAD, and its Berry phases (4 atoms): 22 s on 8 vCPUs (AMD EPYC).", "r²SCAN single points, with a search for lower electronic states (216 atoms): 978 s on 16 vCPUs (AMD EPYC).", "PBEsol relaxation of the unit cell, with starts or steps proposed by the learned potential PET-MAD, and its Berry phases (4 atoms): 20 s on 8 vCPUs (AMD EPYC).", "PBEsol single points, with a search for lower electronic states (216 atoms): 265 s on 16 vCPUs (AMD EPYC).", "LDA relaxation of the unit cell, with starts or steps proposed by the learned potential PET-MAD, and its Berry phases (4 atoms): 17 s on 8 vCPUs (AMD EPYC).", "LDA single points, with a search for lower electronic states (216 atoms): 259 s on 16 vCPUs (AMD EPYC).", "HSE06 relaxation of the unit cell, with starts or steps proposed by the learned potential PET-MAD (4 atoms): 19 s on 8 vCPUs (AMD EPYC).", "HSE06 single points, with a search for lower electronic states (216 atoms): 151 s on one H200."]}